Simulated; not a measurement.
{"formula": "CsHgF4", "space_group": "C2/c", "property": "effective masses", "method": {"name": "r²SCAN without spin–orbit coupling or phonons, as the bare bands' conductivity masses, averaged over each edge's carriers at 300 K", "program": "The DFT code and BoltzTraP2 26.3.1"}, "notes": ["A carrier's mass is the harmonic mean over directions.", "The distance to the next band is the least at one k-point, among the states within 0.1 eV of the edge.", "Spin–orbit coupling on its heavy atoms can change the masses markedly.", "The moments are held in their order, which a real crystal may have lost at 300 K. Another order, even of nearly the same energy, can halve or double a heavy mass.", "Values are capped at 50 mₑ. A heavier mass is only rough, and the interpolation's noise can make it far too light.", "The remaining notes are on the crystal's structure and ground state.", "r²SCAN can choose the wrong magnetic order, or give one to a crystal that really has none."], "caution": "Some of these results are doubtful; see the notes after them.", "structure": {"cell": {"a": 8.493, "b": 10.982, "c": 6.352, "beta": 124.62}, "sites": [["Cs", "4e", 0, 0.1309, 0.25], ["Hg", "4e", 0, 0.597, 0.25], ["F", "8f", 0.1582, 0.2727, 0.7214], ["F", "8f", 0.1713, 0.4676, 0.2358]], "relaxed_in": "r²SCAN", "starting_structure": "a calculated one from the Alexandria database"}, "values": {"electron_mass_mₑ": "over 50", "electron_masses_by_direction_mₑ": {"along b": 30, "at 5° from the normal to the bc plane": "over 50", "at 5° from c": "over 50"}, "electron_density_of_states_mass_mₑ": 22, "effective_density_of_conduction_states_at_300_K_per_cm3": 2.6e+21, "distance_to_the_next_conduction_band_of_its_spin_eV": 0.0, "hole_mass_mₑ": 30, "hole_masses_by_direction_mₑ": {"at 5° from a": 14, "along b": 48, "at 5° from the normal to the ab plane": "over 50"}, "hole_density_of_states_mass_mₑ": 24, "effective_density_of_valence_states_at_300_K_per_cm3": 2.9e+21, "distance_to_the_next_valence_band_of_its_spin_eV": 0.0}, "ground_state": {"method": "r²SCAN", "program": "dft", "energy_above_hull_meV_per_atom": 13, "magnetic_order": "antiferromagnetic"}, "notes_on_the_results": {"notes": ["Electrons: 29.9 mₑ along b, 68 at 5° from the normal to the bc plane and 220 at 5° from c, with a harmonic mean of 57. Their density-of-states mass, with all bands and valleys, is 22.2 mₑ. At the edge's own wavevector, the next band of its spin lies 0.02 eV higher. Among the states within 0.1 eV of the edge, that vertical distance falls to zero.", "Holes: 13.9 mₑ at 5° from a, 48.0 along b and 150 at 5° from the normal to the ab plane, with a harmonic mean of 30.1. Their density-of-states mass, with all bands and valleys, is 23.6 mₑ. Two bands of one spin meet at the edge, to within 5 meV.", "The gap of these bands, 1.03 eV, is well under HSE06's, 2.34, so their edges may be other states than the real ones, or have other shapes.", "The magnetic cell is twice as large as the crystal's primitive cell. That folds the bands, so the next band can be the same one, brought from another wavevector.", "The remaining notes are on the crystal's structure and ground state.", "The crystal lies 13 meV per atom above another structure of this formula, one from Alexandria in space group C2/c too but with its atoms arranged differently.", "At its size, the gap in r²SCAN is typically 20 to 40% too narrow, by our tests, and can be under half the real one."], "on_the_method": {"known_error": "We have no test on magnets or on bands as narrow as its electrons' and holes', whose masses depend strongly on the functional, and whose real carriers often hop as small polarons."}}, "run_times": {"this_property": ["r²SCAN single point with band energies, 5 runs (24 atoms, 80 k-points, spin-polarised): from 27 s (bands at 2 k-points) to 2.4 min (bands at 320 k-points) on 16 vCPUs (Intel Xeon), summing to 7.3 min.", "BoltzTraP2, band interpolation and Boltzmann transport (24 atoms, 8 bands, 181 irreducible k-points): 3 s on 4 vCPUs (AMD EPYC).", "Together these used 1.9 vCPU-hours."]}}